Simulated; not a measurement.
{"formula": "Nb4Ni2N", "space_group": "Fd-3m", "property": "shifts of the vibrations at Γ with pressure", "method": {"name": "harmonic modes at Γ, from force constants by perturbation theory in r²SCAN, in cells with 2% less and more volume, with the shape and atoms relaxed", "program": "The DFT code, with our own scripts for the modes and their slopes", "known_error": "In our only test on a metal, Sb, the slope was nearly twice the measured one, while in 14 insulators without moments, half of 62 measured slopes, all under 10 cm⁻¹ per GPa, were met within 0.4."}, "notes": ["A Grüneisen parameter is −d ln ν/d ln V, and a slope is that times the frequency over the bulk modulus, both at zero pressure and 0 K.", "In our tests, two codes' Grüneisen parameters differed by up to 0.15 for lines above 170 cm⁻¹, and mostly by up to 0.4 for those from 90 to 150, and none under 90 was compared. For a line near 90 cm⁻¹ that pressure softens fast, they were −5.9 and −4.4.", "In our tests on 20 non-magnetic metals in r²SCAN, 1.5 times the k-points along each axis changed the highest line's Grüneisen parameter by 3% or less in 18, and by 10 and 14% in the other two.", "The k-points can move a metal's low modes far: in our tests a denser mesh raised one by half in one metal, and made a large imaginary one real in another."], "caution": "Some of these results are doubtful; see the notes after them.", "structure": {"origin_choice": 2, "cell": {"a": 11.586}, "sites": [["Nb", "16c", 0, 0, 0], ["Nb", "48f", 0.4423, 0.125, 0.125], ["Ni", "32e", 0.2042, 0.2042, 0.2042], ["N", "16d", 0.5, 0.5, 0.5]], "relaxed_in": "r²SCAN", "starting_structure": "a calculated one from the Materials Cloud three-dimensional crystals database, as copied in the data set Massive Atomic Diversity"}, "values": {"highest_mode_slope_cm-1_per_GPa": 3.7, "highest_mode_gruneisen_parameter": 1.46, "least_gruneisen_parameter_of_modes_from_50_cm-1": -0.1, "modes": [{"frequency_cm-1": 104, "symmetry": "Eu", "allowed_in": "neither Raman nor infrared", "gruneisen_parameter": -0.1, "slope_cm-1_per_GPa": -0.1, "kinetic_energy_and_motion": "Nb 80%, Ni 19%"}, {"frequency_cm-1": 115, "symmetry": "Eu", "allowed_in": "neither Raman nor infrared", "gruneisen_parameter": 1.9, "slope_cm-1_per_GPa": 0.9, "kinetic_energy_and_motion": "Nb 76%, Ni 23%"}, {"frequency_cm-1": 124, "symmetry": "T1u", "allowed_in": "infrared", "gruneisen_parameter": 1.5, "slope_cm-1_per_GPa": 0.8, "kinetic_energy_and_motion": "Nb 58%, Ni 40%"}, {"frequency_cm-1": 124, "symmetry": "T2u", "allowed_in": "neither Raman nor infrared", "gruneisen_parameter": 1.3, "slope_cm-1_per_GPa": 0.7, "kinetic_energy_and_motion": "Nb 65%, Ni 34%"}, {"frequency_cm-1": 135, "symmetry": "T2g", "allowed_in": "Raman", "gruneisen_parameter": 1.1, "slope_cm-1_per_GPa": 0.6, "kinetic_energy_and_motion": "Nb 75%, Ni 25%"}, {"frequency_cm-1": 144, "symmetry": "Eg", "allowed_in": "Raman", "gruneisen_parameter": 1.3, "slope_cm-1_per_GPa": 0.8, "kinetic_energy_and_motion": "Nb 99%"}, {"frequency_cm-1": 154, "symmetry": "T1g", "allowed_in": "neither Raman nor infrared", "gruneisen_parameter": 1.1, "slope_cm-1_per_GPa": 0.8, "kinetic_energy_and_motion": "Nb 77%, Ni 23%"}, {"frequency_cm-1": 158, "symmetry": "T2u", "allowed_in": "neither Raman nor infrared", "gruneisen_parameter": 1.4, "slope_cm-1_per_GPa": 0.9, "kinetic_energy_and_motion": "Nb 79%, Ni 18%"}, {"frequency_cm-1": 162, "symmetry": "T1u", "allowed_in": "infrared", "gruneisen_parameter": 1.0, "slope_cm-1_per_GPa": 0.7, "kinetic_energy_and_motion": "Nb 53%, Ni 47%"}, {"frequency_cm-1": 165, "symmetry": "T2g", "allowed_in": "Raman", "gruneisen_parameter": 1.4, "slope_cm-1_per_GPa": 1.0, "kinetic_energy_and_motion": "Ni 68%, Nb 32%"}, {"frequency_cm-1": 186, "symmetry": "T1u", "allowed_in": "infrared", "gruneisen_parameter": 0.87, "slope_cm-1_per_GPa": 0.7, "kinetic_energy_and_motion": "Nb 96%"}, {"frequency_cm-1": 187, "symmetry": "T1g", "allowed_in": "neither Raman nor infrared", "gruneisen_parameter": 2.38, "slope_cm-1_per_GPa": 1.9, "kinetic_energy_and_motion": "Nb 78%, Ni 22%"}, {"frequency_cm-1": 189, "symmetry": "A2u", "allowed_in": "neither Raman nor infrared", "gruneisen_parameter": 1.14, "slope_cm-1_per_GPa": 0.9, "kinetic_energy_and_motion": "Ni 76%, Nb 24%"}, {"frequency_cm-1": 203, "symmetry": "A2u", "allowed_in": "neither Raman nor infrared", "gruneisen_parameter": 1.2, "slope_cm-1_per_GPa": 1.1, "kinetic_energy_and_motion": "Nb 97%"}, {"frequency_cm-1": 207, "symmetry": "T1u", "allowed_in": "infrared", "gruneisen_parameter": 1.76, "slope_cm-1_per_GPa": 1.6, "kinetic_energy_and_motion": "Nb 94%"}, {"frequency_cm-1": 209, "symmetry": "T1g", "allowed_in": "neither Raman nor infrared", "gruneisen_parameter": 2.04, "slope_cm-1_per_GPa": 1.8, "kinetic_energy_and_motion": "Ni 55%, Nb 45%"}, {"frequency_cm-1": 215, "symmetry": "Eg", "allowed_in": "Raman", "gruneisen_parameter": 1.66, "slope_cm-1_per_GPa": 1.5, "kinetic_energy_and_motion": "Ni 99%"}, {"frequency_cm-1": 216, "symmetry": "A1g", "allowed_in": "Raman", "gruneisen_parameter": 1.09, "slope_cm-1_per_GPa": 1.0, "kinetic_energy_and_motion": "Nb 96%"}, {"frequency_cm-1": 219, "symmetry": "T2g", "allowed_in": "Raman", "gruneisen_parameter": 1.53, "slope_cm-1_per_GPa": 1.4, "kinetic_energy_and_motion": "Ni 86%"}, {"frequency_cm-1": 221, "symmetry": "T1u", "allowed_in": "infrared", "gruneisen_parameter": 1.73, "slope_cm-1_per_GPa": 1.6, "kinetic_energy_and_motion": "Nb 51%, Ni 48%"}, {"frequency_cm-1": 221, "symmetry": "T2u", "allowed_in": "neither Raman nor infrared", "gruneisen_parameter": 1.26, "slope_cm-1_per_GPa": 1.2, "kinetic_energy_and_motion": "Nb 75%, Ni 19%"}, {"frequency_cm-1": 238, "symmetry": "T2g", "allowed_in": "Raman", "gruneisen_parameter": 1.73, "slope_cm-1_per_GPa": 1.8, "kinetic_energy_and_motion": "Nb 80%, Ni 20%"}, {"frequency_cm-1": 240, "symmetry": "A1g", "allowed_in": "Raman", "gruneisen_parameter": 1.46, "slope_cm-1_per_GPa": 1.5, "kinetic_energy_and_motion": "Ni 96%"}, {"frequency_cm-1": 241, "symmetry": "T2u", "allowed_in": "neither Raman nor infrared", "gruneisen_parameter": 1.99, "slope_cm-1_per_GPa": 2.1, "kinetic_energy_and_motion": "Nb 70%, Ni 28%"}, {"frequency_cm-1": 245, "symmetry": "Eu", "allowed_in": "neither Raman nor infrared", "gruneisen_parameter": 2.11, "slope_cm-1_per_GPa": 2.2, "kinetic_energy_and_motion": "Ni 58%, Nb 42%"}, {"frequency_cm-1": 260, "symmetry": "T2g", "allowed_in": "Raman", "gruneisen_parameter": 2.05, "slope_cm-1_per_GPa": 2.3, "kinetic_energy_and_motion": "Nb 98%"}, {"frequency_cm-1": 289, "symmetry": "T1u", "allowed_in": "infrared", "gruneisen_parameter": 1.83, "slope_cm-1_per_GPa": 2.3, "kinetic_energy_and_motion": "Nb 61%, Ni 39%"}, {"frequency_cm-1": 289, "symmetry": "A2u", "allowed_in": "neither Raman nor infrared", "gruneisen_parameter": 1.59, "slope_cm-1_per_GPa": 2.0, "kinetic_energy_and_motion": "Nb 76%, Ni 24%"}, {"frequency_cm-1": 547, "symmetry": "T2u", "allowed_in": "neither Raman nor infrared", "gruneisen_parameter": 1.72, "slope_cm-1_per_GPa": 4.1, "kinetic_energy_and_motion": "N 90%; stretches Nb–N"}, {"frequency_cm-1": 563, "symmetry": "T1u", "allowed_in": "infrared", "gruneisen_parameter": 1.72, "slope_cm-1_per_GPa": 4.2, "kinetic_energy_and_motion": "N 89%; stretches Nb–N"}, {"frequency_cm-1": 578, "symmetry": "T1u", "allowed_in": "infrared", "gruneisen_parameter": 1.57, "slope_cm-1_per_GPa": 3.9, "kinetic_energy_and_motion": "N 98%; stretches Nb–N"}, {"frequency_cm-1": 579, "symmetry": "A2u", "allowed_in": "neither Raman nor infrared", "gruneisen_parameter": 1.6, "slope_cm-1_per_GPa": 4.0, "kinetic_energy_and_motion": "N 98%; stretches Nb–N"}, {"frequency_cm-1": 589, "symmetry": "Eu", "allowed_in": "neither Raman nor infrared", "gruneisen_parameter": 1.46, "slope_cm-1_per_GPa": 3.7, "kinetic_energy_and_motion": "N 99%; stretches Nb–N"}], "bulk_modulus_GPa": 232}, "ground_state": {"method": "r²SCAN", "program": "dft", "energy_above_hull_meV_per_atom": 0, "magnetic_order": "none"}, "notes_on_the_results": {"notes": ["If it's really a metal, free electrons largely hide the infrared lines.", "A separate calculation of its harmonic spectrum, by frozen waves, found no imaginary mode at its own wavevectors."]}, "run_times": {"this_property": ["r²SCAN relaxation in a fixed cell, 3 runs (28 atoms, 6×6×6 k-mesh, 3 steps): 19 to 25 s each on 16 vCPUs (AMD EPYC), summing to 65 s.", "r²SCAN DFPT Γ-point phonons with their ground state, 3 runs (28 atoms, 6×6×6 k-mesh): 82 min to 1.9 h each on 16 vCPUs (AMD EPYC), summing to 4.6 h.", "Together these used 75 vCPU-hours."]}}